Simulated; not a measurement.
{"formula": "Ba3Si2As4", "space_group": "C2/c", "property": "relaxed structure and formation energy", "method": {"name": "r²SCAN+rVV10", "program": "dft"}, "notes": ["The hull is built from a list of measured and predicted phases of these elements, in the same method. Most of those were relaxed by a learned potential and then loosely by DFT, which in a few left the potential's cell as it was.", "A label such as Ba1 counts that element's sites, in the structure's order.", "A crystal with this formula and space group has been made, but this one began from another, predicted structure, and needn't have the same arrangement of atoms.", "The formation energy is relative to bcc Ba, diamond Si and grey As."], "caution": "Some of these results are doubtful; see the notes after them.", "values": {"formation_energy_eV_per_atom": -0.912, "energy_above_hull_meV_per_atom": 89, "cohesive_energy_eV_per_atom": 4.08, "band_gap_eV": 0.4, "gap_is_direct": false, "least_direct_gap_eV": 0.52, "density_g_per_cm3": 4.98, "volume_Å3_per_atom": 28.46, "magnetic_order": "none", "dimensions_of_bonding": 3, "is_polar": false, "nearest_neighbours_Å": {"Si–As": 2.29, "Ba–As": 3.22}, "neighbours": {"Ba1": "6 As (2 at 3.29, 2 at 3.41 and 2 at 3.48 Å) and 2 Ba at 3.47 Å [2 more As at 4.11 Å]", "Ba2": "7 As at 3.22 to 3.76 Å and 1 Si at 3.72 Å [distorted BaAs₇ pentagonal bipyramid]", "Si": "3 As (1 at 2.29, 1 at 2.42 and 1 at 2.48 Å) and 1 Si at 2.47 Å [SiAs₃, with angles of 97 and 115°]", "As1": "1 Si at 2.29 Å and 6 Ba at 3.22 to 3.76 Å", "As2": "2 Si at 2.42 and 2.48 Å (139° apart) and 4 Ba at 3.23 to 3.60 Å"}, "shortest_distances_of_other_pairs_Å": {"Ba–Si": 3.67}, "lowest_mixture_of_other_formulas": [{"formula": "Ba2SiAs2", "space_group": "P2_1/c", "share_of_atoms": 0.556, "formation_energy_eV_per_atom": -1.132, "structure_is_by_analogy": true}, {"formula": "BaSiAs2", "space_group": "C2/c", "share_of_atoms": 0.444, "formation_energy_eV_per_atom": -0.826, "structure_is_from": "Alexandria"}], "energy_above_that_mixture_meV_per_atom": 84}, "measured": ["Measured: volume 30.00 Å³/atom (diffraction)."], "structure": {"cell": {"a": 15.982, "b": 9.33, "c": 6.929, "beta": 97.39}, "sites": [["Ba", "4e", 0, 0.0091, 0.25], ["Ba", "8f", 0.1257, 0.3757, 0.5482], ["Si", "8f", 0.1924, 0.161, 0.994], ["As", "8f", 0.0698, 0.2835, 1.019], ["As", "8f", 0.2054, 0.0647, 0.666]], "relaxed_in": "r²SCAN+rVV10", "before_relaxation": {"source": "a calculated one from the Alexandria database", "space_group": "C2/c", "cell": {"a": 16.005, "b": 9.162, "c": 7.53, "beta": 93.34}, "sites": [["Ba", "4e", 0, 0.0152, 0.25], ["Ba", "8f", 0.128, 0.3819, 0.5807], ["Si", "8f", 0.1927, 0.1574, 0.995], ["As", "8f", 0.0655, 0.2785, 0.999], ["As", "8f", 0.2132, 0.0606, 0.6831]]}}, "notes_on_the_results": {"notes": ["DFT reaches this structure both by itself and after a learned potential has taken the relaxation's first steps. No distortion of lower symmetry was looked for, except any that an order of spins or orbitals brings, so the crystal may be unstable against one.", "With a gap as narrow as this crystal's, r²SCAN+rVV10 can put the wrong valley lowest, as it does in Ge.", "Through its 6 As, Ba1 shares faces with 2 Ba, edges with 4 Ba and 4 Si, and corners with 12 Ba (Ba–As–Ba 118 to 163°). Through its 7 As, Ba2 shares faces with 3 Ba, edges with 5 Ba and 2 Si, and corners with 10 Ba and 6 Si. Through its 3 As, Si shares edges with 4 Ba, and corners with 6 Ba and 2 Si (Si–As–Si 139°).", "The crystal lies 89 meV per atom above another structure of this formula, a measured one (COD 7222712) in space group C2/c too but with its atoms arranged differently. That structure has a formation energy of −1.001 eV per atom and 30.2 Å³ per atom, and is listed with 18 atoms in its primitive cell. On its own mesh of k-points, that structure's gap is 1.0 eV in r²SCAN+rVV10.", "No moments survive from a start with parallel spins.", "The band gap is indirect, from a point near k = (1, 0.27, 0) to Γ. The least direct gap lies at Γ. Here k is in the reciprocal axes of the conventional cell.", "In r²SCAN+rVV10, a gap as narrow as this crystal's is often half the real one, or less."], "on_the_method": {"known_error": "On compounds with a large volume per atom in our tests, it missed measured formation enthalpies by 0.06 eV per atom and volumes by 1.7% on average. Its competing phases and elements may have used any of our builds. Put on one zero, their energies agreed within 0.13 meV per atom in nine of ten, but about one magnetic run in fifty ended in another state."}}, "run_times": {"relaxation_and_ground_state": ["The learned potential PET-MAD, first guess at the structure, which DFT may not use (18 atoms): 12 s on 4 vCPUs (Intel Xeon).", "r²SCAN+rVV10 single point, 3 runs (18 atoms): from 7 s (24 k-points, spin-polarised) to 11 s (80 k-points) on 16 vCPUs (AMD EPYC), summing to 26 s.", "r²SCAN+rVV10 relaxation, 3 runs (18 atoms): from 7 s (24 k-points, 2 steps) to 14 s (48 k-points, 7 steps) on 16 vCPUs, summing to 33 s.", "r²SCAN+rVV10 single point with band energies, 2 runs (18 atoms, 48 k-points): 13 s (bands at 15 k-points) and 28 s (bands at 91 k-points) on 16 vCPUs (Intel Xeon).", "Together these used 27 vCPU-minutes."]}}